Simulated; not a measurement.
{"formula": "AgCuGeSe3", "space_group": "Cc", "property": "point defect", "of": {"defect": "Al on Ge's site"}, "method": {"name": "HSE06 supercell at one k-point, with the atoms held where r²SCAN left them after a search in PBEsol, and corrected for its size", "program": "VASP 6.6.1, with our DFT code for the band gap and the permittivities, and pydefect 0.10.1 for the correction", "known_error": "Only two deep acceptors' levels were checked, which were 0.06 and 0.13 eV deeper than measured; those tests had no host whose gap r²SCAN closes."}, "notes": ["Charges from +1 to −1 were calculated, in a supercell of 48 atoms whose images lie 10.8 Å apart. There, at one mean-value k-point, away from Γ, VASP relaxed eight defect structures with PBEsol, and then, with r²SCAN, the best at each charge that the defect held. A relaxation stops, often at its first step in the second functional, once it is predicted to gain under 4 meV more in the first or 8 meV in the second, and that gain is counted. One that runs out of steps may have up to 50 meV left. The size correction (after Kumagai and Oba) uses a static permittivity of 12.9 to 15.9 by axis, from our DFT code's perturbation theory with r²SCAN. That functional gives this crystal a direct gap of only 0.15 eV, so the permittivity is a rough one, from a coarse k-mesh that avoids the points of high symmetry.", "Only the nearest neighbours are listed, so longer bonds may be left out.", "A shallow level's depth isn't the hybrid's own, since the model takes its mass and permittivity from the study in r²SCAN.", "The remaining notes are on the crystal's structure and ground state.", "r²SCAN puts Cu's and Ag's filled d levels too high, so such a compound's gap is typically 0.6 to 1.1 eV too narrow, and can close."], "caution": "Some of these results are doubtful; see the notes after them.", "structure": {"cell": {"a": 7.029, "b": 12.172, "c": 7.079, "beta": 111.36}, "sites": [["Ag", "4a", 0, 0.2505, 0], ["Cu", "4a", -0.0023, 0.0849, 0.4864], ["Ge", "4a", 0.0222, 0.417, 0.5151], ["Se", "4a", 0.3703, 0.0724, 0.6349], ["Se", "4a", 0.3823, 0.4305, 0.6252], ["Se", "4a", 0.4028, 0.2474, 0.103]], "relaxed_in": "r²SCAN", "starting_structure": "a calculated one from the Materials Project"}, "values": {"host_band_gap_eV": 0.45, "stable_charges": [0, -1], "transition_levels": [{"charges": "0/-1", "above_valence_band_eV": 0.16, "below_conduction_band_eV": 0.29, "kind": "shallow acceptor"}]}, "ground_state": {"method": "r²SCAN", "program": "our DFT code", "energy_above_hull_meV_per_atom": 20, "magnetic_order": "none"}, "notes_on_the_results": {"notes": ["VASP then ran HSE06 on two of the defect's structures and on the perfect cell, with the atoms held. Those are the states that were stable in r²SCAN or might become so, and the hybrid hasn't tested any other charge. The valence-band top is the perfect cell's highest level, moved by r²SCAN's step from its k-point to the true top, and the gap of 0.5 eV is HSE06's by our DFT code.", "As the Fermi level rises through the gap, the defect's charge goes from 0 to −1. (0/−1) is shallow: no deeper state of its hole was found, and a hydrogen-like model with a calculated band mass of 2.4 free-electron masses binds it by roughly 0.16 eV. No positive state was found to be stable in the gap.", "Counting from the valence-band top, the study from r²SCAN's energies, in the same gap, has (0/−1) shallow, about 0.16 eV from the valence-band top by a hydrogen-like model.", "At a charge of −1, it has 4 Se at 2.33 to 2.49 Å, where Ge had 4 Se at 2.34 to 2.51 Å.", "In HSE06 some of the charge is in a band at a charge of 0, so that state is left out.", "These further numbers aren't settled. A state at a charge of 0 isn't counted, since some of the charge is in a band. If it is counted, then by HSE06's own states, at 0 and −1, (0/−1) lies 0.22 eV below the conduction-band bottom. The energy of so spread a hole depends on the cell. At its one k-point, the perfect crystal's highest filled level lies 0.03 eV below the valence-band top, and the hole gains up to 0.12 eV by exchange with itself."]}, "run_times": {"this_property": ["Our DFT code, r²SCAN single point (12 atoms, 32 k-points): 19 s on 4 vCPUs (AMD EPYC).", "Our DFT code, HSE06 single point with band energies, 2 runs (12 atoms, 63 k-points): 5.2 min (bands at 4 k-points) and 10 min (bands at 5 k-points) on 16 vCPUs.", "Our DFT code, HSE06 single point (12 atoms, 63 k-points): 2.1 min on 16 vCPUs (AMD EPYC).", "Our DFT code, r²SCAN single point with band energies (12 atoms, 4×4×4 k-mesh, bands at 4 k-points): 10 s on 16 vCPUs (Intel Xeon).", "Our DFT code, r²SCAN DFPT permittivity and Born charges with their ground state (12 atoms, 3×3×3 k-mesh): 13 min on 4 vCPUs (AMD EPYC).", "Our DFT code, r²SCAN DFPT Γ-point phonons with their ground state (12 atoms, 3×3×3 k-mesh): 2.2 min on 4 vCPUs (AMD EPYC 9R45).", "pydefect, finite-size charge corrections, 8 runs: 2 s each on 4 vCPUs, summing to 16 s.", "Its runs, timed or not, include those on the perfect crystal, and the semilocal search for the defect's structures."]}}